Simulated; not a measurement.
{"formula": "Cu2BS3", "space_group": "Cc", "property": "lattice thermal conductivity", "of": {"temperature_K": 600}, "method": {"name": "the phonons' Boltzmann equation with three-phonon, four-phonon and isotope scattering but none by electrons, and wave-like tunnelling between branches, on forces from r²SCAN", "program": "The DFT code, phono3py 4.13 and FourPhonon 1.3, with our own scripts for the force constants", "known_error": "In our test on six metals, against the lattice's part in published calculations that have the electrons' scattering, three came within 15% and three were about 2 to 4 times too high, and four carbides and nitrides that we checked for their high values were 4 to 9 times too high."}, "notes": ["The crystal is taken as perfectly ordered, and any mixing of its elements on one kind of site, as in a solid solution, would usually lower the conductivity, and greatly if their masses differ widely.", "The conductivity is a mean over directions, for the perfect lattice as it is at 0 K, whether or not that survives to this temperature.", "The force constants were fitted to the forces in 142 randomly displaced supercells, without the long-range forces of Born charges, which need a gap.", "In r²SCAN the crystal has no gap, or one of under 0.1 eV. Heat that electrons carry, which is most of a good metal's, is left out, and so is their scattering of phonons. In our test, InAs, InSb and black phosphorus, whose calculated gaps are under 0.1 eV, came within 13% of their measured conductivities. Cu, TiC and θ-TaN came within 15% of the lattice's part in published calculations that have that scattering, but W was 4 times as high. Al was about 2 to 3.5 times as high as published even without it. TiN, HfN, TaC and NbC, which were checked for their high values, were 4 to 9 times as high as published lattice parts.", "The strongest bonds set the cubic forces' share, which says little of a loosely held atom.", "The carriers' medians are weighted by the heat that each mode carries, and that of the free path needn't be the product of the other two. These medians follow whichever modes still carry the heat, so more scattering can raise them.", "Branches are counted from the lowest at each wavevector.", "The phonons' mesh has 810 wavevectors, and a listed mode's share of the heat is that of all its equivalent wavevectors together. The modes nearest Γ also stand for the longer waves that the mesh misses, so their shares, and those of the lowest frequencies, depend on the mesh. The four-phonon rates are sampled at random, so the lifetime and share of a mode that is scattered mostly that way can be far off.", "Tunnelling between branches is in the conductivity, and is left out of the shares of the heat and of the medians.", "An element's sites are numbered in the order in which the structure lists them.", "The heat capacity and the diffusivity too are the vibrations' alone.", "The supercells' electrons are smeared by 0.2 eV, which weakens any anomaly that comes from the Fermi surface.", "Wavevectors q are in the reciprocal axes of the conventional cell. After ≡ comes the shortest equivalent one."], "caution": "Some of these results are doubtful; see the notes after them.", "structure": {"cell": {"a": 6.035, "b": 10.742, "c": 5.873, "beta": 107.24}, "sites": [["Cu", "4a", 0, 0.0911, 0], ["Cu", "4a", -0.0001, 0.2518, 0.5003], ["B", "4a", 0.0122, 0.4249, 0.0125], ["S", "4a", 0.3428, 0.4193, 0.1058], ["S", "4a", 0.3894, 0.2235, 0.6057], ["S", "4a", 0.3974, 0.0683, 0.1546]], "relaxed_in": "r²SCAN", "starting_structure": "a guess, made by putting other elements into another crystal's structure, and relaxing or resizing it with learned potentials"}, "values": {"conductivity_W_per_m_K": 4.3, "conductivity_by_axis_W_per_m_K": {"a": 4.6, "b": 4.1, "c": 4.5}, "principal_conductivities_W_per_m_K": [4.1, 4.3, 4.6], "isotopically_pure_conductivity_W_per_m_K": 4.4, "conductivity_in_100_nm_grains_W_per_m_K": 2.6, "conductivity_by_axis_within_one_100_nm_grain_W_per_m_K": {"a": 2.6, "b": 2.4, "c": 2.8}, "frequency_below_which_heat_is_carried_in_100_nm_grains_cm-1": {"50%": 60, "90%": 88}, "percent_of_heat_by_the_lowest_three_branches_in_100_nm_grains": 91, "lattice_thermal_diffusivity_mm2_per_s": 1.7, "isochoric_heat_capacity_MJ_per_m3_K": 2.59, "heat_carriers": {"median_free_path_nm": 58, "median_speed_km_per_s": 3.1, "median_lifetime_ps": 16, "percent_of_heat_capacity_that_carries_half_the_heat": 0.35}, "frequency_below_which_heat_is_carried_cm-1": {"50%": 52, "90%": 81}, "percent_of_heat_by_frequency_cm-1": {"0 to 20": 7, "20 to 30": 13, "30 to 40": 10, "40 to 50": 18, "50 to 60": 17, "60 to 70": 15, "70 to 80": 10, "80 to 90": 6, "90 to 100": 1, "over 100": 4}, "percent_of_heat_by_branch": {"1": 36, "2": 33, "3": 26, "4": 1, "5": 1, "6": 0, "7 to 36": 3}, "modes_that_carry_the_most_heat": [{"branch": 3, "at": "q = (0, 1/5, 0)", "equivalent_wavevectors": 2, "frequency_cm-1": 41, "speed_km_per_s": 6.4, "lifetime_ps": 29, "percent_of_heat": 3.0}, {"branch": 3, "at": "q = (1/9, 1/5, 0)", "equivalent_wavevectors": 4, "frequency_cm-1": 54, "speed_km_per_s": 5.8, "lifetime_ps": 19, "percent_of_heat": 2.7}, {"branch": 3, "at": "q = (0, 0, 1/9)", "equivalent_wavevectors": 2, "frequency_cm-1": 43, "speed_km_per_s": 6.2, "lifetime_ps": 27, "percent_of_heat": 2.7}, {"branch": 3, "at": "q = (1/9, 0, 0)", "equivalent_wavevectors": 2, "frequency_cm-1": 42, "speed_km_per_s": 6.2, "lifetime_ps": 28, "percent_of_heat": 2.7}, {"branch": 3, "at": "q = (0, 1/5, 1/9)", "equivalent_wavevectors": 4, "frequency_cm-1": 54, "speed_km_per_s": 5.7, "lifetime_ps": 16, "percent_of_heat": 2.3}, {"branch": 2, "at": "q = (1/9, 1/5, 0)", "equivalent_wavevectors": 4, "frequency_cm-1": 34, "speed_km_per_s": 3.7, "lifetime_ps": 38, "percent_of_heat": 2.2}, {"branch": 1, "at": "q = (1/9, 0, 0)", "equivalent_wavevectors": 2, "frequency_cm-1": 20, "speed_km_per_s": 3.2, "lifetime_ps": 86, "percent_of_heat": 2.2}, {"branch": 1, "at": "q = (1/9, 1/5, −1/9)", "equivalent_wavevectors": 4, "frequency_cm-1": 30, "speed_km_per_s": 3.1, "lifetime_ps": 49, "percent_of_heat": 2.0}], "heat_capacity_weighted_anharmonic_linewidth_percent_of_frequency": 4.0, "cubic_forces_at_classical_thermal_displacements_percent_of_harmonic": 26, "four_phonon_percent_of_heat_carrying_phonons_scattering": 16, "tunnelling_percent_of_conductivity": 6}, "ground_state": {"method": "r²SCAN", "program": "dft", "energy_above_hull_meV_per_atom": 2, "magnetic_order": "none"}, "notes_on_the_results": {"notes": ["Its phonons live so long that scattering by electrons, which is left out, may well dominate. So the conductivity may be several times too high, and fall too fast with temperature.", "The direction of the lowest principal value lies along b.", "The conductivity would be 18% higher without four-phonon scattering, and unchanged in the relaxation-time approximation.", "Our own correction for the longest sound waves, which phono3py's mesh samples poorly, gives 16% of the conductivity.", "The grains' walls are taken to scatter every phonon. The conductivity in grains includes 0.27 W/(m K) of tunnelling, which was calculated again with the walls' scattering added to the modes' widths. The values by axis within one grain include tunnelling.", "Tunnelling isn't calculated again for the mean values without four-phonon scattering and with one isotope of each element, but is held at 0.27 W/(m K).", "By the fitted force constants, the lowest optical mode at Γ is 90 cm⁻¹, moving the atoms mostly along a, with 79% of its kinetic energy on Cu (39% on Cu2 and 39% on Cu1) and 20% on S (12% on S2); and the lowest mode of the waves that double the cell, at the zone-boundary point q = (1, 0, 0) ≡ (0, 1, 0), is 67 cm⁻¹, with 57% of its kinetic energy on Cu (52% on Cu1) and 38% on S (20% on S1 and 17% on S3). A mode can be low because its atoms are heavy, so these shares needn't show which atom is held most loosely.", "A separate calculation of its harmonic spectrum, by frozen waves, found no imaginary mode at its own wavevectors.", "The remaining notes are on the crystal's structure and ground state.", "An estimate puts this formula's other structure higher. It rests on a stored DFT result in the DFT code's r²SCAN+rVV10, shifted by a fit to the scale of the DFT code's r²SCAN. Only the shift depends on a structure that a learned potential relaxed."]}, "run_times": {"this_property": ["Drawing of randomly displaced supercells: 2 s on 4 vCPUs (AMD EPYC).", "r²SCAN single point, 146 runs: from 8 s (36 atoms, 32 k-points) to 55 s (60 atoms, 72 k-points) on 16 vCPUs, summing to 58 min.", "phono3py and FourPhonon, phonon Boltzmann transport with three-phonon scattering and randomly sampled four-phonon processes, after a fit of force constants to given forces (12 atoms, 810 three-phonon q-points): 7.7 min on 16 vCPUs (AMD EPYC).", "Together these used 18 vCPU-hours."]}}